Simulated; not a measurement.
{"formula": "SrGe2I6", "space_group": "C2/m", "property": "relaxed structure and formation energy", "method": {"name": "r²SCAN+rVV10", "program": "our DFT code", "known_error": "On layered crystals in our tests, it missed measured formation enthalpies by 0.08 eV per atom and volumes by 1.9% on average. Its competing phases and elements may have used any of our builds. Put on one zero, their energies agreed within 0.13 meV per atom in nine of ten, but about one magnetic run in fifty ended in another state."}, "notes": ["The values with spin–orbit coupling rest on a further run, with no atom moved. All the others leave it out. In our tests on six compounds, our DFT code and VASP differed by 0.01 eV per atom on average in the coupling's effect on the formation energy.", "The hull is built from a list of measured and predicted phases of these elements, in the same method. Most of those were relaxed by a learned potential and then loosely by DFT, which in a few left the potential's cell as it was.", "A label such as I1 counts that element's sites, in the structure's order.", "Our list of phases has no other structure of this formula, so none was compared.", "The gap of a halide in r²SCAN+rVV10 is typically 25 to 35% too narrow, by our tests.", "With spin–orbit coupling a gap in r²SCAN+rVV10 is usually too narrow, so it needn't be nearer the real one than the gap without."], "values": {"formation_energy_eV_per_atom": -0.83, "energy_above_hull_meV_per_atom": 23, "cohesive_energy_eV_per_atom": 2.92, "band_gap_eV": 2.49, "gap_is_direct": false, "least_direct_gap_eV": 2.63, "density_g_per_cm3": 4.69, "volume_Å3_per_atom": 39.08, "magnetic_order": "none", "formation_energy_with_spin_orbit_eV_per_atom": -0.815, "band_gap_with_spin_orbit_eV": 2.37, "least_direct_gap_with_spin_orbit_eV": 2.49, "dimensions_of_bonding": 2, "is_polar": false, "nearest_neighbours_Å": {"Ge–I": 2.96, "Sr–I": 3.23}, "neighbours": {"Sr": "6 I (4 at 3.23 and 2 at 3.27 Å) [SrI₆ octahedron, angles 85 to 95°]", "Ge": "6 I (1 at 2.96, 4 at 3.03 and 1 at 3.06 Å) [GeI₆ octahedron]", "I1": "3 Ge (1 at 2.96 and 2 at 3.03 Å)", "I2": "2 Ge at 3.03 Å and 1 Sr at 3.27 Å", "I3": "1 Ge at 3.06 Å and 2 Sr at 3.23 Å"}, "lowest_mixture_of_other_formulas": [{"formula": "GeI2", "space_group": "P-3m1", "share_of_atoms": 0.667, "formation_energy_eV_per_atom": -0.309}, {"formula": "SrI2", "space_group": "Pnma", "share_of_atoms": 0.333, "formation_energy_eV_per_atom": -1.944, "structure_is_from": "the Materials Project"}], "energy_above_that_mixture_meV_per_atom": 23}, "structure": {"cell": {"a": 18.594, "b": 4.376, "c": 8.818, "beta": 101.38}, "sites": [["Sr", "2a", 0, 0, 0], ["Ge", "4i", 0.3291, 0, 0.6581], ["I", "4i", 0.1667, 0, 0.5779], ["I", "4i", 0.1786, 0, 0.108], ["I", "4i", 0.4969, 0, 0.7298]], "relaxed_in": "r²SCAN+rVV10", "before_relaxation": {"source": "a calculated one from the Alexandria database", "space_group": "C2/m", "cell": {"a": 19.694, "b": 4.449, "c": 9.494, "beta": 105.64}, "sites": [["Sr", "2a", 0, 0, 0], ["Ge", "4i", 0.3291, 0, 0.6579], ["I", "4i", 0.1709, 0, 0.5631], ["I", "4i", 0.1743, 0, 0.1223], ["I", "4i", 0.4917, 0, 0.7439]]}}, "notes_on_the_results": {"notes": ["DFT reaches this structure both by itself and after a learned potential has taken the relaxation's first steps. No distortion of lower symmetry was looked for, except any that an order of spins or orbitals brings, so the crystal may be unstable against one.", "Through its 6 I, Sr shares edges with 2 Sr and 4 Ge. Through its 6 I, Ge shares edges with 2 Sr and 4 Ge.", "The strongest bonds, judged by their lengths, form layers, and the shortest contact between those is I–I at 4.08 Å.", "The formation energy is relative to fcc Sr (ferromagnetic in r²SCAN+rVV10, unlike the real metal; the moments lower that metal by about 8 meV per Sr atom), diamond Ge and solid I₂.", "No moments survive from a start with parallel spins.", "The band gap is indirect, from a point near k = (1.08, 0.13, −0.21) to the zone-boundary point k = (0, 0, 0.5). The least direct gap lies at a point near k = (0.67, 0, −0.55). Here k is in the reciprocal axes of the conventional cell."]}, "run_times": {"relaxation_and_ground_state": ["The learned potential PET-MAD, first guess at the structure, which DFT may not use (9 atoms): 9 s on 4 vCPUs (AMD EPYC).", "Our DFT code, r²SCAN+rVV10 single point, 3 runs (9 atoms): from 16 s (25 k-points) to 40 s (24 k-points, spin-polarised) on 4 vCPUs (Intel Xeon), summing to 79 s.", "Our DFT code, r²SCAN+rVV10 relaxation, 3 runs (9 atoms): from 8 s (15 k-points, 5 steps) to 28 s (25 k-points, 5 steps) on 4 vCPUs, summing to 62 s.", "Our DFT code, r²SCAN+rVV10 relaxation (9 atoms, 120 k-points, 2 steps): 12 s on 16 vCPUs (Intel Xeon).", "Our DFT code, r²SCAN+rVV10 single point with band energies, 3 runs (9 atoms, 36 k-points): from 4 s (bands at 41 k-points) to 17 s (bands at 65 k-points) on 16 vCPUs, summing to 32 s.", "Our DFT code, r²SCAN+rVV10 single point with band energies (9 atoms, 36 k-points, bands at 11 k-points): 16 s on 4 vCPUs (Intel Xeon).", "Our DFT code, r²SCAN+rVV10+SOC single point with band energies, 2 runs (9 atoms, 25 k-points): 8 s (with a search for the band edges over many further k-points) and 13 s (bands at 12 k-points) on 16 vCPUs (AMD EPYC).", "Together these used 28 vCPU-minutes."]}}